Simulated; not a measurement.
{"formula": "KCuThS3", "space_group": "Cmcm", "property": "electric field gradients and quadrupole couplings", "method": {"name": "r²SCAN", "program": "dft", "known_error": "In our tests on 74 crystals, 83 quadrupole couplings of various elements lay typically 10% from the measured ones, and within 25% four times in five, though small ones can be far off."}, "notes": ["The gradients are for atoms at rest. Vzz is the tensor's principal value of largest size. A coupling is the size of eQVzz/h, for the isotope's tabulated quadrupole moment Q (Stone, IAEA, INDC(NDS)-0833, 2021). A site's number counts its element's sites in the structure's order.", "Spin–orbit coupling is left out, which can move the gradients at and beside Th. In our tests it moved some heavy elements' by next to nothing, and Bi's in Bi₂Se₃ by over half.", "We haven't compared a gradient at Th with measurement, so the known error doesn't cover it.", "The remaining notes are on the crystal's structure and ground state.", "r²SCAN puts Cu's and Ag's filled d levels too high, so such a compound's gap is typically 0.6 to 1.1 eV too narrow, and can close."], "caution": "Some of these results are doubtful; see the notes after them.", "values": {"sites": {"K": {"Vzz_1e21_V_per_m2": 0.43, "asymmetry": 0.96, "isotope": "39K", "quadrupole_coupling_size_MHz": 0.627, "highest_NQR_line_MHz": 0.359}, "Cu": {"Vzz_1e21_V_per_m2": -1.0, "asymmetry": 0.26, "Vzz_axis": "along c", "isotope": "63Cu", "quadrupole_coupling_size_MHz": 5.3, "highest_NQR_line_MHz": 2.68}, "Th": {"Vzz_1e21_V_per_m2": 15.2, "asymmetry": 0.85, "isotope": "229Th", "quadrupole_coupling_size_MHz": 1142, "highest_NQR_line_MHz": 309}, "S1": {"Vzz_1e21_V_per_m2": 5.45, "asymmetry": 0.54, "isotope": "33S", "quadrupole_coupling_size_MHz": 9.14, "highest_NQR_line_MHz": 4.79}, "S2": {"Vzz_1e21_V_per_m2": 5.53, "asymmetry": 0.1, "isotope": "33S", "quadrupole_coupling_size_MHz": 9.28, "highest_NQR_line_MHz": 4.64}}}, "structure": {"cell": {"a": 4.085, "b": 13.931, "c": 10.594}, "sites": [["K", "4c", 0, 0.256, 0.25], ["Cu", "4c", 0, 0.5314, 0.25], ["Th", "4a", 0, 0, 0], ["S", "4c", 0, 0.936, 0.25], ["S", "8f", 0, 0.3747, 0.5701]], "relaxed_in": "r²SCAN", "starting_structure": "a measured one from the Crystallography Open Database"}, "ground_state": {"method": "r²SCAN", "program": "dft", "energy_above_hull_meV_per_atom": 0, "magnetic_order": "none"}, "notes_on_the_results": {"notes": ["By Löwdin's projections, Cu's d orbitals hold 9.76 electrons, and dxy + dx²−y² − (dxz + dyz)/2 − dz² is +0.05, with z along the axis of Vzz. These counts move charge from anions to cations, so they compare only between sites with like neighbours, and to about 0.03 electron. A positive imbalance makes Vzz more positive, but uneven p orbitals, which aren't counted, often outweigh it.", "Where the asymmetry is near 1, Vzz's sign and axis say little."]}, "run_times": {"this_property": ["r²SCAN single point with electric field gradients (12 atoms, 144 k-points): 16 s on 4 vCPUs (AMD EPYC).", "r²SCAN single point (12 atoms, 144 k-points): 19 s on 4 vCPUs (AMD EPYC).", "Together these used 2.3 vCPU-minutes."]}}